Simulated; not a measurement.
{"formula": "CaGa2Se4", "space_group": "Cccm", "property": "orbital make-up of the electronic states", "method": {"name": "r²SCAN+rVV10, with Löwdin's projections of the states", "program": "our DFT code", "known_error": "In our tests on 61 crystals, our DFT code and VASP agreed within 0.05 eV on a centre and 1 point on a share nine times in ten, but another choice of orbitals often changes a share by 10 to 60% of itself, and typically moves a centre by 0.1 eV, or by 0.3 for an early metal's d and 0.7 for a metal's p."}, "notes": ["Our DFT code projects the states on free atoms' orbitals, made orthogonal by Löwdin's method, and our own script averages over energy, so counts and shares are approximate.", "A shell's centre is the mean energy of the middle 80% of its filled states, over all its element's atoms, and its marks are the means around their 10% and 90% points. Its count includes its share of the bonds, so a formally empty shell has one too.", "Energies are from the valence-band top, and states are counted down to −17 eV. A shell may have gaps between its marks, so its centre is a mean and needn't be a level. Weight in a distant band can pull a mark far out, and the centre too.", "The shares of the highest filled and the lowest empty state are means over any states that are degenerate with them. Those within 0.3 eV can differ, since a flatter band nearby can outweigh that state.", "The rest of the states lies in shells that aren't named, such as most elements' outer s, or in no orbital, as between the atoms. Most metals' empty p shells aren't projected on, so their neighbours' counts and shares take in part of that weight.", "The empty d shell of Ca is projected on for the shares, and not for the counts.", "The d shell of Ca is wide enough to take in part of the neighbours' states, so its weight in the filled states can be too high.", "These states are calculated without spin–orbit coupling, which would split Se 4p.", "The remaining notes are on the crystal's structure and ground state.", "The gap in r²SCAN+rVV10 is typically 20 to 30% too narrow, by our tests."], "structure": {"cell": {"a": 6.252, "b": 10.542, "c": 10.581}, "sites": [["Ca", "4a", 0, 0, 0.25], ["Ga", "8l", 0.0018, 0.2639, 0], ["Se", "8k", 0.25, 0.25, 0.1746], ["Se", "8l", 0.2296, 0.9236, 0]], "relaxed_in": "r²SCAN+rVV10", "starting_structure": "a calculated one from the Alexandria database"}, "values": {"filled_shells": {"Ga 4s": {"electrons_per_atom": 1.0, "centre_eV": -6.76, "lower_mark_eV": -13.3, "upper_mark_eV": -3.7}, "Ga 4p": {"electrons_per_atom": 1.7, "centre_eV": null, "lower_mark_eV": null, "upper_mark_eV": -1.4}, "Se 4p": {"electrons_per_atom": 4.7, "centre_eV": -2.06, "lower_mark_eV": -5.0, "upper_mark_eV": -0.6}}, "shares_within_0.3_eV_of_the_valence_band_top_percent": {"Se 4p": 93, "Ga 4p": 2, "Ca 3d": 2, "the rest": 2}, "shares_within_0.3_eV_of_the_conduction_band_bottom_percent": {"Ga 4s": 46, "Se 4p": 31, "Ca 3d": 14, "Ga 4p": 2, "the rest": 6}, "shares_of_the_highest_filled_state_percent": {"Se 4p": 95, "Ca 3d": 2, "Ga 4p": 2, "the rest": 2}, "shares_of_the_lowest_empty_state_percent": {"Ga 4s": 49, "Se 4p": 30, "Ca 3d": 15, "Ga 4p": 1, "the rest": 5}}, "ground_state": {"method": "r²SCAN+rVV10", "program": "our DFT code", "energy_above_hull_meV_per_atom": 10, "magnetic_order": "none"}, "notes_on_the_results": {"notes": ["Part of Ga 4p lies far down, among the s bands, which pull its lower mark down to −12.7 eV, and can pull its centre too, which comes out at −5.70 eV, so neither is given as a value.", "The remaining notes are on the crystal's structure and ground state.", "The crystal lies 10 meV per atom above another structure of this formula, a measured one (COD 1537523) in space group Fddd."]}, "run_times": {"this_property": ["Our DFT code, r²SCAN+rVV10 single point with density of states, 2 runs (14 atoms, 75 k-points, 726-point k-mesh for the density of states): 33 s each on 16 vCPUs (AMD EPYC).", "Of these, the runs added for the analysis of the shells (methods run: r²SCAN+rVV10) used 8.8 vCPU-minutes.", "Of these, the runs added for the analysis of the band edges (methods run: r²SCAN+rVV10) used 8.8 vCPU-minutes.", "A calculation may also rest on runs that weren't added for it."]}}